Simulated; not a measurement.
{"formula": "BaTaO2N", "space_group": "P4/mmm", "property": "elastic stiffness", "method": {"name": "r²SCAN, from the stresses under strains of about 1% with the atoms relaxed, at 0 K", "program": "dft", "known_error": "In our tests of r²SCAN on semiconductors and insulators without moments, the bulk modulus was typically 6% from the measured one (167 crystals), and the shear modulus 4%, mostly too high (57)."}, "notes": ["The constants are the independent ones, in Voigt's notation, with x along a and y in the plane of a and b.", "The first three moduli are a polycrystal's, as Hill's means of Reuss's and Voigt's bounds, and they give the sound speeds and the Debye temperature. The hydrostatic bulk modulus is a single crystal's, in the limit of zero pressure. The minimum conductivity is Cahill's estimate of what vibrations alone would carry in the same solid fully disordered, at high temperature, and isn't the crystal's.", "An elastically stable crystal can still have unstable vibrations.", "The values leave out spin–orbit coupling."], "structure": {"cell": {"a": 4.101, "c": 4.104}, "sites": [["Ba", "1a", 0, 0, 0], ["Ta", "1d", 0.5, 0.5, 0.5], ["O", "2e", 0, 0.5, 0.5], ["N", "1c", 0.5, 0.5, 0]], "relaxed_in": "r²SCAN", "starting_structure": "a calculated one from the Materials Project"}, "values": {"bulk_modulus_GPa": 204, "shear_modulus_GPa": 137, "young_modulus_GPa": 336, "poisson_ratio": 0.23, "elastically_stable": true, "elastic_constants_GPa": {"C11": 380, "C12": 110, "C13": 104, "C33": 447, "C44": 132, "C66": 128}, "density_g_per_cm3": 8.76, "hydrostatic_bulk_modulus_GPa": 204, "bulk_modulus_bounds_GPa": [204, 205], "shear_modulus_bounds_GPa": [137, 138], "universal_anisotropy_index": 0.04, "bulk_over_shear_modulus": 1.49, "young_moduli_along_x_y_z_GPa": [335, 335, 403], "linear_compressibilities_along_x_y_z_per_TPa": [1.74, 1.74, 1.43], "longitudinal_sound_speed_km_per_s": 6.64, "transverse_sound_speed_km_per_s": 3.95, "mean_sound_speed_km_per_s": 4.38, "debye_temperature_K": 543, "minimum_lattice_thermal_conductivity_W_per_m_K": 1.4}, "ground_state": {"method": "r²SCAN", "program": "dft", "energy_above_hull_meV_per_atom": 76, "magnetic_order": "none"}, "notes_on_the_results": {"notes": ["The remaining notes are on the crystal's structure and ground state.", "The crystal lies 76 meV per atom above another structure of this formula, one from our own calculations in space group P3_121.", "At its size, the gap in r²SCAN is typically 20 to 40% too narrow, by our tests, and can be under half the real one."]}, "run_times": {"this_property": ["r²SCAN relaxation in a fixed cell for the elastic constants, 2 runs (5 atoms, 686 k-points, 1 step): 7 to 12 s each on 16 vCPUs (AMD EPYC).", "r²SCAN relaxation in a fixed cell for the elastic constants, 2 runs (5 atoms, 686 k-points, 1 step): 10 to 11 s each on 4 vCPUs (AMD EPYC).", "Together these used 6.5 vCPU-minutes."]}}